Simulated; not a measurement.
{"formula": "Tl4PbTe3", "space_group": "I4/mcm", "property": "infrared spectrum", "method": {"name": "r²SCAN+rVV10, from the harmonic vibrations at Γ and the Born charges, with the response to a field in r²SCAN", "program": "dft", "known_error": "In our tests of r²SCAN on 200 measured infrared and Raman lines of 41 crystals, half of the frequencies were within 1.6% and nine in ten within 7%, soft ones worst, but no intensity was compared with a measurement."}, "notes": ["By symmetry, the optical modes are 3A1g + 2B1g + 3B2g + 5Eg, seen in Raman spectra alone; 4A2u + 7Eu, seen in infrared spectra alone; and 2A1u + 3A2g + 3B1u + B2u, seen in neither.", "Only a few kinds of bond are examined in naming a mode's motion, so it may also stretch others.", "The lines are at their harmonic, transverse frequencies, and a negative one is imaginary. Stability away from Γ wasn't calculated. Intensities are areas, averaged over directions and for a mole of the formula as it's written. A relative one has the largest as 100, and is null where symmetry forbids the line. Brackets give the direction of the field that is absorbed. Only the main shares of the kinetic energy are given.", "The remaining notes are on the crystal's structure and ground state.", "The ground state's two gaps alone don't show whether spin–orbit coupling has inverted the bands.", "Without spin–orbit coupling, the gap in r²SCAN+rVV10 of a compound of Pb, Bi or Po can be far wider than the real one, as it is in PbTe and Bi₂Te₃.", "With spin–orbit coupling a gap in r²SCAN+rVV10 is usually too narrow, unless the bands are inverted, so it needn't be nearer the real one than the gap without."], "caution": "Some of these results are doubtful; see the notes after them.", "structure": {"cell": {"a": 8.87, "c": 13.137}, "sites": [["Tl", "16l", 0.146, 0.646, 0.1605], ["Pb", "4c", 0, 0, 0], ["Te", "4a", 0, 0, 0.25], ["Te", "8h", 0.3356, 0.8356, 0]], "relaxed_in": "r²SCAN+rVV10", "starting_structure": "a measured one from the Crystallography Open Database"}, "values": {"infrared_active_lines": 11, "strongest_line_cm-1": 43, "its_intensity_km_per_mol": 1061, "total_intensity_km_per_mol": 2444, "highest_polar_longitudinal_frequency_cm-1": 107, "lines": [{"frequency_cm-1": -16, "symmetry": "A2u (∥ c)", "relative_intensity": 43, "raman_active": false, "kinetic_energy": "Pb 70%, Te 27%"}, {"frequency_cm-1": 19, "symmetry": "A2g", "relative_intensity": null, "raman_active": false, "kinetic_energy": "Tl 100%"}, {"frequency_cm-1": 23, "symmetry": "B2u", "relative_intensity": null, "raman_active": false, "kinetic_energy": "Tl 100%"}, {"frequency_cm-1": 24, "symmetry": "Eu (⊥ c)", "relative_intensity": 4, "raman_active": false, "kinetic_energy": "Tl 91%"}, {"frequency_cm-1": 25, "symmetry": "Eg", "relative_intensity": null, "raman_active": true, "kinetic_energy": "Tl 93%"}, {"frequency_cm-1": 28, "symmetry": "B1u", "relative_intensity": null, "raman_active": false, "kinetic_energy": "Tl 94%"}, {"frequency_cm-1": 35, "symmetry": "A1u", "relative_intensity": null, "raman_active": false, "kinetic_energy": "Tl 62%, Pb 38%"}, {"frequency_cm-1": 38, "symmetry": "B2g", "relative_intensity": null, "raman_active": true, "kinetic_energy": "Tl 88%"}, {"frequency_cm-1": 38, "symmetry": "A2u (∥ c)", "relative_intensity": 21, "raman_active": false, "kinetic_energy": "Tl 63%, Te 33%"}, {"frequency_cm-1": 39, "symmetry": "Eu (⊥ c)", "relative_intensity": 27, "raman_active": false, "kinetic_energy": "Pb 78%"}, {"frequency_cm-1": 41, "symmetry": "B1g", "relative_intensity": null, "raman_active": true, "kinetic_energy": "Tl 100%"}, {"frequency_cm-1": 43, "symmetry": "Eu (⊥ c)", "relative_intensity": 100, "raman_active": false, "kinetic_energy": "Te 53%, Tl 38%", "motion": "stretches Tl–Te"}, {"frequency_cm-1": 44, "symmetry": "Eg", "relative_intensity": null, "raman_active": true, "kinetic_energy": "Tl 92%"}, {"frequency_cm-1": 47, "symmetry": "Eu (⊥ c)", "relative_intensity": 3, "raman_active": false, "kinetic_energy": "Tl 44%, Te 31%, Pb 25%"}, {"frequency_cm-1": 49, "symmetry": "Eg", "relative_intensity": null, "raman_active": true, "kinetic_energy": "Tl 83%, Te 17%"}, {"frequency_cm-1": 50, "symmetry": "A2u (∥ c)", "relative_intensity": 3, "raman_active": false, "kinetic_energy": "Tl 53%, Te 36%"}, {"frequency_cm-1": 54, "symmetry": "A1g", "relative_intensity": null, "raman_active": true, "kinetic_energy": "Tl 88%"}, {"frequency_cm-1": 62, "symmetry": "B1u", "relative_intensity": null, "raman_active": false, "kinetic_energy": "Tl 56%, Te 44%"}, {"frequency_cm-1": 63, "symmetry": "B2g", "relative_intensity": null, "raman_active": true, "kinetic_energy": "Tl 99%"}, {"frequency_cm-1": 63, "symmetry": "Eu (⊥ c)", "relative_intensity": 3, "raman_active": false, "kinetic_energy": "Te 92%", "motion": "stretches Tl–Te"}, {"frequency_cm-1": 65, "symmetry": "Eu (⊥ c)", "relative_intensity": 2, "raman_active": false, "kinetic_energy": "Pb 52%, Te 32%, Tl 16%"}, {"frequency_cm-1": 66, "symmetry": "Eg", "relative_intensity": null, "raman_active": true, "kinetic_energy": "Te 95%", "motion": "stretches Tl–Te"}, {"frequency_cm-1": 71, "symmetry": "A1g", "relative_intensity": null, "raman_active": true, "kinetic_energy": "Tl 85%"}, {"frequency_cm-1": 75, "symmetry": "A1u", "relative_intensity": null, "raman_active": false, "kinetic_energy": "Pb 62%, Tl 38%"}, {"frequency_cm-1": 79, "symmetry": "A2u (∥ c)", "relative_intensity": 14, "raman_active": false, "kinetic_energy": "Te 77%, Tl 23%", "motion": "stretches Tl–Te"}, {"frequency_cm-1": 82, "symmetry": "B1g", "relative_intensity": null, "raman_active": true, "kinetic_energy": "Te 100%"}, {"frequency_cm-1": 82, "symmetry": "Eg", "relative_intensity": null, "raman_active": true, "kinetic_energy": "Te 73%, Tl 27%", "motion": "stretches Tl–Te"}, {"frequency_cm-1": 86, "symmetry": "A2g", "relative_intensity": null, "raman_active": false, "kinetic_energy": "Te 100%"}, {"frequency_cm-1": 91, "symmetry": "B1u", "relative_intensity": null, "raman_active": false, "kinetic_energy": "Tl 50%, Te 50%", "motion": "stretches Tl–Te"}, {"frequency_cm-1": 93, "symmetry": "Eu (⊥ c)", "relative_intensity": 11, "raman_active": false, "kinetic_energy": "Te 53%, Tl 34%", "motion": "stretches Tl–Te"}, {"frequency_cm-1": 99, "symmetry": "A2g", "relative_intensity": null, "raman_active": false, "kinetic_energy": "Te 100%"}, {"frequency_cm-1": 102, "symmetry": "A1g", "relative_intensity": null, "raman_active": true, "kinetic_energy": "Te 73%, Tl 27%", "motion": "stretches Tl–Te"}, {"frequency_cm-1": 102, "symmetry": "B2g", "relative_intensity": null, "raman_active": true, "kinetic_energy": "Te 87%", "motion": "stretches Tl–Te"}]}, "ground_state": {"method": "r²SCAN+rVV10", "program": "dft", "energy_above_hull_meV_per_atom": 0, "magnetic_order": "none"}, "notes_on_the_results": {"notes": ["The Born charges, as means over directions and each element's atoms, are 2.43 for Tl, 5.07 for Pb and −4.92 for Te. A line's dipole needn't follow from the mean Born charges, since their principal values run from −6.94 to −3.88 for Te.", "The lowest vibration at Γ, at 16i cm⁻¹, is too near zero to tell whether the crystal would distort.", "Spin–orbit coupling more than halves the gap in r²SCAN+rVV10, so these values, which leave it out, may be far off."]}, "run_times": {"this_property": ["r²SCAN+rVV10 finite-difference Γ-point phonons with their ground state, 2 runs (16 atoms): 90 s (75 k-points) and 13 min (7×7×7 k-mesh) on 16 vCPUs.", "r²SCAN DFPT permittivity and Born charges with their ground state (16 atoms, 75 k-points, further k-points of its own for the field's response): 1.8 min on 16 vCPUs (AMD EPYC).", "Together these used 4.5 vCPU-hours."]}}